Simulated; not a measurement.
{"formula": "Ca5Ga2N4", "space_group": "Cmce", "property": "thermal expansion", "method": {"name": "the quasi-harmonic approximation to first order (Grüneisen's relation), by finite displacements in r²SCAN", "program": "The DFT code for the forces and stresses, with our own scripts for the phonons and their sums", "known_error": "In our test of r²SCAN on 24 metals, mostly elements, the mean coefficient near 300 K was typically 10% from the measured one, and nine in ten were within 27%, while along an axis r²SCAN and PBEsol differed by up to 7 × 10⁻⁶/K in seven metals, and by 17 in a layered one."}, "notes": ["The phonons are frozen waves at 3 special wavevectors, in supercells of up to 44 atoms, with the crystal pulled and pushed by up to 0.8%.", "The modes and the stiffness are kept as at 0 K, so above 300 K a real crystal's coefficient usually rises further than these do.", "The full quasi-harmonic approximation, which lets the crystal soften as it swells and here, as a simplification, takes each frequency as a straight line in the strain, is no surer than the first order.", "The listed modes are at the volume of 0 K, and their Grüneisen parameters are for pressure from all sides. A single mode's is less sure than a group's, above all at a low frequency.", "In a metal the axes are much less sure than their mean.", "Left out are defects, melting and other changes of phase, and any anharmonicity beyond the modes' shift with strain.", "The spins are held in their order of 0 K at every temperature, so the change of volume as that order is lost, as in Invar, is left out too, as is their heat capacity.", "Heat's excitation of an ion's low-lying d or f levels isn't calculated, so where such levels are unequally filled the axes can be far off.", "In our test of r²SCAN on magnetic metals, the mean coefficient was 1% too high for Fe, 18% too high for Co, 19% too low for Ni (against values from memory), and 2.4 times the measured one for Cr, which is near its Néel point.", "A mean coefficient is over the directions, and at one temperature unless a range is named. The bulk moduli are Reuss's bound. Those at 0 and 300 K are the static lattice's at those temperatures' volumes, so they have only the softening that comes from swelling. The modes are grouped by frequency, and their Grüneisen parameters are weighted by heat capacity. Those, the thermal pressures and any compliances are at the volume of 0 K with zero-point motion, and the mean coefficient is the thermal pressure over three times the modulus there.", "Wavevectors q are in the reciprocal axes of the conventional cell. After ≡ comes the shortest equivalent one.", "The remaining notes are on the crystal's structure and ground state.", "r²SCAN can give a metal moments that are too large, or that the real one lacks, and can choose the wrong order."], "caution": "The crystal's structure or ground state is in some doubt; see the notes after the results.", "structure": {"cell": {"a": 4.845, "b": 11.107, "c": 14.264}, "sites": [["Ca", "4a", 0, 0, 0], ["Ca", "8f", 0, 0.1157, 0.3267], ["Ca", "8f", 0, 0.2283, 0.5802], ["Ga", "8f", 0, 0.0929, 0.808], ["N", "8f", 0, 0.0794, 0.1572], ["N", "8f", 0, 0.1943, 0.9191]], "relaxed_in": "r²SCAN", "starting_structure": "a calculated one from the Materials Project"}, "values": {"mean_linear_expansion_at_300_K_1e-6_per_K": 10.8, "expansion_by_axis_at_300_K_1e-6_per_K": {"a": 11.6, "b": 9.9, "c": 10.8}, "thermal_pressure_by_axis_at_300_K_MPa_per_K": {"a": 2.5, "b": 2.3, "c": 2.3}, "compliances_at_0_K_per_TPa": {"S11": 7.75, "S22": 7.97, "S33": 8.3, "S12": -1.73, "S13": -1.6, "S23": -1.8}, "mean_linear_expansion_by_temperature_1e-6_per_K": {"100 K": 4.9, "200 K": 9.1, "300 K": 10.8, "400 K": 11.5, "500 K": 11.9, "700 K": 12.3, "1000 K": 12.5, "1300 K": 12.6}, "mean_linear_expansion_from_300_to_1000_K_1e-6_per_K": 12.1, "fully_quasi_harmonic_expansion_at_300_K_1e-6_per_K": 11.2, "mean_gruneisen_parameter_at_300_K": 1.16, "mean_frequency_by_third_of_the_modes_cm-1": {"lowest": 128, "middle": 248, "highest": 430}, "gruneisen_parameter_by_third_of_the_modes": {"lowest": 1.0, "middle": 1.2, "highest": 1.3}, "part_of_mean_expansion_by_third_of_the_modes_1e-6_per_K": {"lowest": 3.5, "middle": 3.9, "highest": 3.4}, "thermal_pressure_at_300_K_MPa_per_K": 2.4, "zero_point_swelling_percent_of_volume": 0.74, "volume_at_300_K_Å3_per_atom": 17.67, "density_at_300_K_g_per_cm3": 3.38, "static_bulk_modulus_GPa": 75, "bulk_modulus_at_0_K_GPa": 73, "bulk_modulus_at_300_K_GPa": 71, "heat_capacity_at_constant_pressure_at_300_K_J_per_K_mol_atoms": 21.7, "specific_heat_at_300_K_J_per_g_K": 0.602, "electrons_part_of_heat_capacity_J_per_K_mol_atoms": 0.1, "calculated_wavevectors": [{"at": "q = (0, 0, 1/2)", "percent_of_zone": 25.0, "modes_as_cm-1_and_gruneisen_parameter": [[44, 1.1], [44, 1.1], [45, 0.9], [45, 0.9], [68, 1.8], [68, 1.8], [93, 2.0], [93, 2.0], [110, 0.7], [110, 0.7], [126, 0.5], [126, 0.5], [149, 1.3], [149, 1.3], [162, 1.5], [162, 1.5], [173, 0.59], [173, 0.59], [176, 1.18], [176, 1.18], [190, 1.24], [190, 1.24], [194, 0.69], [194, 0.69], [198, 1.0], [198, 1.0], [211, 1.15], [211, 1.15], [216, 1.02], [216, 1.02], [227, 1.02], [227, 1.02], [239, 0.52], [239, 0.52], [251, 1.31], [251, 1.31], [274, 0.63], [274, 0.63], [284, 0.86], [284, 0.86], [288, 0.81], [288, 0.81], [329, 2.0], [329, 2.0], [334, 2.04], [334, 2.04], [346, 1.66], [346, 1.66], [347, 2.0], [347, 2.0], [353, 1.97], [353, 1.97], [356, 1.58], [356, 1.58], [392, 1.47], [392, 1.47], [438, 1.17], [438, 1.17], [482, 0.77], [482, 0.77], [495, 0.78], [495, 0.78], [519, 0.77], [519, 0.77], [566, 0.72], [566, 0.72]]}, {"at": "q = (1, 0, 1/2) ≡ (0, 1, 1/2)", "percent_of_zone": 25.0, "modes_as_cm-1_and_gruneisen_parameter": [[96, 1.0], [96, 1.0], [101, 1.3], [101, 1.3], [103, 0.8], [103, 0.8], [108, 1.3], [108, 1.3], [123, 0.6], [123, 0.6], [135, 1.2], [135, 1.2], [139, 0.2], [139, 0.2], [149, 0.7], [149, 0.7], [158, 1.2], [158, 1.2], [172, 1.06], [172, 1.06], [174, 0.75], [174, 0.75], [179, 0.39], [179, 0.39], [185, 1.2], [185, 1.2], [207, 1.14], [207, 1.14], [211, 1.04], [211, 1.04], [234, 1.16], [234, 1.16], [243, 0.6], [243, 0.6], [249, 1.21], [249, 1.21], [269, 1.11], [269, 1.11], [284, 1.06], [284, 1.06], [287, 0.96], [287, 0.96], [328, 2.05], [328, 2.05], [333, 2.04], [333, 2.04], [346, 2.07], [346, 2.07], [349, 1.65], [349, 1.65], [359, 1.69], [359, 1.69], [360, 1.57], [360, 1.57], [394, 1.49], [394, 1.49], [431, 1.24], [431, 1.24], [494, 0.75], [494, 0.75], [509, 0.87], [509, 0.87], [541, 0.64], [541, 0.64], [572, 0.72], [572, 0.72]]}, {"at": "q = (1/2, 1/2, 1/2)", "percent_of_zone": 50.0, "modes_as_cm-1_and_gruneisen_parameter": [[71, -0.9], [71, -0.9], [89, 0.1], [89, 0.1], [95, 2.0], [95, 2.0], [109, 1.2], [109, 1.2], [132, 0.9], [132, 0.9], [139, 0.8], [139, 0.8], [147, 1.2], [147, 1.2], [158, 1.8], [158, 1.8], [159, 1.4], [159, 1.4], [164, 1.6], [164, 1.6], [168, 1.0], [168, 1.0], [181, 1.29], [181, 1.29], [192, 1.23], [192, 1.23], [195, 1.9], [195, 1.9], [214, 1.42], [214, 1.42], [233, 1.02], [233, 1.02], [253, 0.8], [253, 0.8], [259, 1.47], [259, 1.47], [289, 1.22], [289, 1.22], [289, 1.17], [289, 1.17], [312, 1.17], [312, 1.17], [339, 1.7], [339, 1.7], [340, 1.7], [340, 1.7], [363, 1.68], [363, 1.68], [372, 1.64], [372, 1.64], [374, 1.56], [374, 1.56], [397, 1.45], [397, 1.45], [416, 1.36], [416, 1.36], [461, 1.19], [461, 1.19], [487, 0.78], [487, 0.78], [514, 0.77], [514, 0.77], [534, 0.79], [534, 0.79], [548, 0.84], [548, 0.84]]}]}, "measured": ["Measured on Ca5Ga2N4 (phase not stated): density 3.42 g/cm³ (orthorhombic, X-ray density)."], "ground_state": {"method": "r²SCAN", "program": "dft", "energy_above_hull_meV_per_atom": 0, "magnetic_order": "ferromagnetic", "kind_of_order_is_decided_in_this_method": false}, "notes_on_the_results": {"notes": ["As a check, a set that samples the zone more coarsely (2 special wavevectors, in supercells of up to 44 atoms) gives a mean coefficient of 10.6 × 10⁻⁶/K and a mean Grüneisen parameter of 1.14, both at 300 K. Along an axis the two sets' coefficients differ by up to 0.8 × 10⁻⁶/K. Both sets were chosen by the learned potential PET-OMat, which gives 17.0 × 10⁻⁶/K for the mean coefficient at 300 K, on a structure that the potential relaxed and DFT didn't.", "In the coarser set of wavevectors, the Grüneisen parameters of the groups of modes differ by up to 0.04, and their mean frequencies by up to 2%.", "Modes with a negative Grüneisen parameter cancel 1% of what the rest adds to the mean coefficient. In the coarser set that share is 1%.", "In DFT the crystal has no imaginary mode at the wavevectors that were calculated for these numbers, near the volume that zero-point motion gives it. The electrons are smeared by 0.25 eV, which can hide an instability that comes from states near the Fermi level. The crystal is stable throughout the zone in the learned potential PET-OMat, on a structure that the potential relaxed and DFT didn't.", "A separate calculation of its harmonic spectrum, by frozen waves, found no imaginary mode at its own wavevectors.", "The remaining notes are on the crystal's structure and ground state.", "The magnetic order is undecided, since a rougher run with opposed spins, which are slight within the atomic spheres, ended near or below parallel spins and wasn't followed up."]}, "run_times": {"this_property": ["The learned potential PET-OMat, relaxation, and quasi-harmonic phonons in supercells (22-atom unit cell): 4.7 min on 4 vCPUs (AMD EPYC).", "r²SCAN single point (22 atoms, 96 k-points, spin-polarised): 20 s on 16 vCPUs (AMD EPYC).", "r²SCAN single point, 275 runs (spin-polarised): from 12 s (22 atoms, 96 k-points) to 4.8 min (44 atoms, 42 k-points) on 16 vCPUs, summing to 8.0 h.", "Together these used 128 vCPU-hours."]}}